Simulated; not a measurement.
{"formula": "SrSnS2", "space_group": "Pmn2_1", "property": "Bader charges", "method": {"name": "r²SCAN+rVV10, with Bader's analysis of the density", "program": "our DFT code", "known_error": "In our tests on over 100 crystals, our DFT code's and VASP's mean charges of an element differed by 0.01 e in the median, and by about 0.3 e at most, in perchlorates, where our DFT code's match a calculation with all the electrons."}, "notes": ["Sites are numbered by element in the order of the structure's list, and are given only where an element's atoms differ by 0.05 e or more.", "A Bader charge is not an oxidation state: in a salt it's usually smaller, and in an alloy it also counts how the atoms share the space.", "Our own script averages the atoms' charges, and gives any maximum of the density on a bond between two like atoms of a non-metal or metalloid to those atoms.", "The values leave out spin–orbit coupling."], "caution": "The crystal's structure or ground state is in some doubt; see the notes after the results.", "values": {"mean_charges_e": {"Sr": 1.52, "Sn": 1.02, "S": -1.27}, "charges_of_unlike_sites_e": {"S1": -1.11, "S2": -1.44}, "mean_basin_volumes_Å3": {"Sr": 18.6, "Sn": 23.8, "S": 31.2}}, "structure": {"cell": {"a": 4.156, "b": 11.853, "c": 4.254}, "sites": [["Sr", "2a", 0, 0.13, 0], ["Sn", "2a", 0, 0.6248, -0.0133], ["S", "2a", 0, 0.3798, 0.9012], ["S", "2a", 0, 0.8746, 0.0031]], "relaxed_in": "r²SCAN+rVV10", "starting_structure": "a calculated one from the Open Quantum Materials Database"}, "ground_state": {"method": "r²SCAN+rVV10", "program": "our DFT code", "energy_above_hull_meV_per_atom": 65, "magnetic_order": "none"}, "notes_on_the_results": {"notes": ["The remaining notes are on the crystal's structure and ground state.", "The crystal lies 65 meV per atom above another structure of this formula, one built by analogy with a form of BaSnS₂, in space group P2_1/c.", "At its size, the gap in r²SCAN+rVV10 is typically 20 to 40% too narrow, by our tests, and can be under half the real one."]}, "run_times": {"this_property": ["Our DFT code, r²SCAN+rVV10 single point with Bader charges (8 atoms, 196 k-points): 21 s on 4 vCPUs (AMD EPYC)."]}}